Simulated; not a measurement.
{"formula": "Na3Li2SbO5", "space_group": "C2/m", "property": "orbital make-up of the electronic states", "method": {"name": "r²SCAN, with Löwdin's projections of the states", "program": "our DFT code", "known_error": "In our tests on 61 crystals, our DFT code and VASP agreed within 0.05 eV on a centre and 1 point on a share nine times in ten, but another choice of orbitals often changes a share by 10 to 60% of itself, and typically moves a centre by 0.1 eV, or by 0.3 for an early metal's d and 0.7 for a metal's p."}, "notes": ["Our DFT code projects the states on free atoms' orbitals, made orthogonal by Löwdin's method, and our own script averages over energy, so counts and shares are approximate.", "A shell's centre is the mean energy of the middle 80% of its filled states, over all its element's atoms, and its marks are the means around their 10% and 90% points. Its count includes its share of the bonds, so a formally empty shell has one too.", "What a shell has below the lowest energy that is counted, as in the 2s bands of N, O and F, is left out, so its count can be short.", "Energies are from the valence-band top, and states are counted down to −12 eV, or −17 for Sb 5s. A shell may have gaps between its marks, so its centre is a mean and needn't be a level. Weight in a distant band can pull a mark far out, and the centre too.", "The shares of the highest filled and the lowest empty state are means over any states that are degenerate with them. Those within 0.3 eV can differ, since a flatter band nearby can outweigh that state.", "These states are calculated without spin–orbit coupling, which would split Sb 5p.", "The remaining notes are on the crystal's structure and ground state.", "The gap in r²SCAN is typically 20 to 30% too narrow, by our tests."], "caution": "Some of these results are doubtful; see the notes after them.", "structure": {"cell": {"a": 10.134, "b": 4.226, "c": 6.348, "beta": 107.93}, "sites": [["Na", "2a", 0, 0, 0], ["Na", "4i", 0.2996, 0, 0.1646], ["Li", "4i", 0.3086, 0, 0.6125], ["Sb", "2c", 0, 0, 0.5], ["O", "2d", 0, 0.5, 0.5], ["O", "4i", 0.1447, 0, 0.3517], ["O", "4i", 0.1484, 0, 0.7898]], "relaxed_in": "r²SCAN", "starting_structure": "a calculated one, made by putting other elements into a structure from the Materials Project or the Crystallography Open Database and relaxing it with the learned potential PET-OMat"}, "values": {"filled_shells": {"Sb 5s": {"electrons_per_atom": 0.7, "centre_eV": -7.14, "lower_mark_eV": -7.8, "upper_mark_eV": -5.7}, "Sb 5p": {"electrons_per_atom": 1.1, "centre_eV": -3.73, "lower_mark_eV": -5.2, "upper_mark_eV": -2.7}, "O 2p": {"electrons_per_atom": 5.2, "centre_eV": -1.48, "lower_mark_eV": -4.0, "upper_mark_eV": -0.3}}, "shares_within_0.3_eV_of_the_valence_band_top_percent": {"O 2p": 98, "the rest": 2}, "shares_within_0.3_eV_of_the_conduction_band_bottom_percent": {"O 2p": 17, "Sb 5s": 9, "the rest": 74}, "shares_of_the_highest_filled_state_percent": {"O 2p": 99, "the rest": 1}, "shares_of_the_lowest_empty_state_percent": {"O 2p": 13, "Sb 5s": 9, "the rest": 78}}, "ground_state": {"method": "r²SCAN", "program": "our DFT code", "energy_above_hull_meV_per_atom": 49, "magnetic_order": "none"}, "notes_on_the_results": {"notes": ["The rest of the states lies in shells that aren't named, such as most elements' outer s, or in no orbital, as between the atoms. At the conduction-band bottom it is so large that the named shells are a poor description. Most metals' empty p shells aren't projected on, so their neighbours' counts and shares take in part of that weight."]}, "run_times": {"this_property": ["Our DFT code, r²SCAN single point with density of states (11 atoms, 196 k-points, 1,764-point k-mesh for the density of states): 25 s on 16 vCPUs (Intel Xeon)."]}}